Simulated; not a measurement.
{"formula": "CuZn2InSe4", "space_group": "I-42m", "property": "point defect", "of": {"defect": "Cu on Zn's site"}, "method": {"name": "DD-RSH-CAM supercell at one k-point, with the atoms held where r²SCAN left them after a search in PBEsol, and corrected for its size", "program": "VASP 6.6.1, with our DFT code for the band gap and the permittivities, our DFT code for the step to the valence-band top, and pydefect 0.10.1 for the correction", "known_error": "This sort of defect wasn't checked systematically, but donors' levels deeper than 0.1 eV were 0.4 eV from measured ones on average, and anion vacancies' 0.2 eV. Any check of this hybrid's levels against measurement, here or in the notes, used r²SCAN's step from the supercell's highest filled level to the valence-band top. None was repeated with the hybrid's own step, which is used here. That step is calculated in our DFT code, and is taken to be the same in VASP."}, "notes": ["Charges from +1 to −3 were calculated, in a supercell of 48 atoms whose images lie 10.7 Å apart. There, at one mean-value k-point, away from Γ, VASP relaxed 15 defect structures with PBEsol, and then, with r²SCAN, the best at each charge that the defect held. A relaxation stops, often at its first step in the second functional, once it is predicted to gain under 4 meV more in the first or 8 meV in the second, and that gain is counted. One that runs out of steps may have up to 50 meV left. The size correction (after Kumagai and Oba) uses a static permittivity of 11.0 to 11.2 by axis.", "Where Cu has a partly filled d or f shell, its levels are less sure, since its structures and spins are r²SCAN's, and a hybrid too can misplace such a shell.", "Each charge's spin was chosen in PBEsol, at a k-point that splits degenerate levels, so a higher one may be the true one. Only the nearest neighbours are listed, so longer bonds may be left out.", "The remaining notes are on the crystal's structure and ground state.", "r²SCAN puts Cu's and Ag's filled d levels too high, so such a compound's gap is typically 0.6 to 1.1 eV too narrow, and can close."], "values": {"host_band_gap_eV": 2.0, "stable_charges": [1, 0, -1], "transition_levels": [{"charges": "+1/0", "above_valence_band_eV": 0.39, "below_conduction_band_eV": 1.61}, {"charges": "0/-1", "above_valence_band_eV": 1.11, "below_conduction_band_eV": 0.89}]}, "structure": {"cell": {"a": 5.735, "c": 11.497}, "sites": [["Cu", "2a", 0, 0, 0], ["Zn", "4d", 0, 0.5, 0.25], ["In", "2b", 0, 0, 0.5], ["Se", "8i", 0.2356, 0.2356, 0.1284]], "relaxed_in": "r²SCAN", "starting_structure": "a calculated one from the Materials Project"}, "ground_state": {"method": "r²SCAN", "program": "our DFT code", "energy_above_hull_meV_per_atom": 5, "magnetic_order": "none"}, "notes_on_the_results": {"notes": ["VASP then ran DD-RSH-CAM on four of the defect's structures and on the perfect cell, with the atoms held. Those are the states that were stable in r²SCAN or might become so, and the hybrid hasn't tested any other charge. The valence-band top is the perfect cell's highest level, moved by DD-RSH-CAM's own step from its k-point to the true top, and the gap of 2.0 eV is DD-RSH-CAM's by our DFT code. The step from the perfect cell's highest filled level to the valence-band top is 0.32 eV, by two DD-RSH-CAM runs in our DFT code on r²SCAN's structures: the perfect supercell at its one k-point, and the crystal's own cell on a k-mesh. Having only one k-point shifts that level, usually downwards through the exact exchange, and counting the step from it cancels that error. DD-RSH-CAM's share of exact exchange falls from 100% at short range to 12% at long range, which is the inverse of the crystal's electronic permittivity, and is half way between at 0.4 Å. In our tests DD-RSH-CAM gives Cu₂O its measured gap, but makes those of CuCl, CuBr and CuI 0.5 to 0.8 eV too wide.", "As the Fermi level rises through the gap, the defect's charge goes from +1 to 0, then −1. (+1/0) lies 0.39 eV above the valence-band top and 1.61 eV below the conduction-band bottom. (0/−1) lies 1.11 eV above the valence-band top and 0.89 eV below the conduction-band bottom.", "Counting from the valence-band top, the study from r²SCAN's energies, in HSE06's gap of 1.4 eV, has (0/−1) at 0.68 eV. That puts (0/−1) 0.75 eV below HSE06's conduction-band bottom.", "At a charge of −1, it has 4 Se at 2.41 Å, where Zn had 4 Se at 2.47 Å. At a charge of 0, with one unpaired electron and 93% of the atoms' spin on one Cu, it has 4 Se at 2.43 Å, where Zn had 4 Se at 2.47 Å. At a charge of +1, with two unpaired electrons and 93% of the atoms' spin on two Cu, it has 4 Se at 2.41 Å, where Zn had 4 Se at 2.47 Å."]}, "run_times": {"this_property": ["Our DFT code, r²SCAN DFPT permittivity and Born charges with their ground state (8 atoms, 200 k-points, further k-points of its own for the field's response): 38 s on 16 vCPUs (AMD EPYC).", "Our DFT code, RPA@r²SCAN dielectric matrix at one q-point with its ground state (8 atoms, 4 k-points, 789 empty bands, 150 eV screening cutoff): 15 s on 16 vCPUs (AMD EPYC).", "Our DFT code, DD-RSH-CAM single point (8 atoms, 75 k-points): 46 s on 16 vCPUs (AMD EPYC).", "Our DFT code, r²SCAN single point (8 atoms, 75 k-points): 10 s on 4 vCPUs (AMD EPYC).", "Our DFT code, HSE06 single point (8 atoms, 75 k-points): 33 s on 16 vCPUs (AMD EPYC).", "Our DFT code, r²SCAN single point with band energies (8 atoms, 5×5×5 k-mesh, bands at 4 k-points): 12 s on 4 vCPUs (AMD EPYC).", "Our DFT code, r²SCAN DFPT Γ-point phonons, permittivity and Born charges with their ground state (8 atoms, 200 k-points, further k-points of its own for the field's response): 70 s on 16 vCPUs (AMD EPYC).", "pydefect, finite-size charge corrections, 21 runs: 2 to 3 s each on 4 vCPUs, summing to 44 s.", "Our DFT code, DD-RSH-CAM single point of the perfect supercell for the step to the valence-band top (48 atoms, 1 k-point): 17 s on 16 vCPUs (Intel Xeon).", "Our DFT code, DD-RSH-CAM single point with band edges for the step to the valence-band top (8 atoms, 125 k-points): 23 s on 16 vCPUs (Intel Xeon).", "Its runs, timed or not, include those on the perfect crystal, and the semilocal search for the defect's structures."]}}